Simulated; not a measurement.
{"material": "amorphous LaTaO₄ on Si", "family": "amorphous insulators on silicon, germanium and other cubic channels", "design": {"channel": "Si", "host": "La", "guest": "Ta", "share": 0.5, "nitrogen": 0}, "what": "one periodic stack of amorphous LaTaO₄ and Si(001), with two interfaces", "formula": "La17Ta17O84Si88", "method": "A stack is periodic, with two abrupt interfaces on Si(001), and has no native oxide, interlayer, hydrogen or fixed charge. The insulator has just enough extra anions to take the electrons of the faces' cut bonds. The insulator was melted and quenched between the faces by the learned potential PET-MAD, with every mass set to 25 u, under restraints that keep the channel whole, its back bonds free of anions, the anions apart and the film unpolarised. Then r²SCAN relaxed it for up to about eight steps at one k-point, with the channel's inner planes held, and lined up the two sides by the potentials at their atoms. The insulator's edges are medians over 6 cells of the glass alone, which PET-MAD quenched and r²SCAN relaxed. They are from PBE0 with 1/ε∞ of exact exchange, in one snapshot of PET-MAD's zero-point and 300 K vibrations. The channel's edges are HSE06's at r²SCAN's lattice, with the valence edge raised as spin–orbit coupling raises r²SCAN's. The code is our DFT code, but for the channel's lattice and spin–orbit shift and the glass's ε∞, which are VASP's.", "check_against_measurements": {"summary": "This method failed its check, against internal photoemission from one group on 12 channels and photoemission from seven groups on silicon. Between channels, a change in the insulator's conduction edge over the channel's valence edge was 0.68 eV off (root mean square), where 0.5 was allowed and predicting no change gives 0.70. A change of insulator was 0.69 eV off for electrons, against 0.64, and 0.87 for holes, against 0.92. Without silica, both were about twice as far off as predicting no change. Against internal photoemission, the conduction edges of insulators other than silica lay 0.5 eV too low on silicon, on average, and 0.5 eV too high on germanium. Barriers for holes were 0.7 eV too high on average, and Al₂O₃'s and HfO₂'s on silicon 0.9 to 2.3 eV too high. Nine of the alloy channels weren't compared, SiGe among them. The channel's gap, which the barrier for electrons subtracts, is unchecked, as are the density, the permittivity and the bonds.", "properties": {}}, "caveats": ["The potential feels no long-range field, and it sets where the ions near the interface end up, and so the interface's dipole. Melting eight pairs again in r²SCAN moved their mean barriers by up to 0.7 eV, and the standard errors leave that out.", "A stack has a gap if r²SCAN gives it over 0.3 eV at its one k-point. The others are averaged in, and the mean is unsound if they are the majority.", "By our own rule, a cell is partly crystallised if its cations' strongest Bragg peak is over half a perfect crystal's. Glassy ones have 0.15 to 0.4 of it, and some lie between.", "The hybrid's gaps of these glasses can miss those of real films by about 2 eV either way. Silica's is 9.9 eV against a measured 8.9 (Afanas'ev and Stesmans, 2000)."], "against_photoemission": "This very pair wasn't compared. In the check's AlLaO₃ on Si, the insulator's conduction edge over the channel's valence edge is within 0.1 eV of one group's measured value, and the barrier for holes is 0.36 eV above what follows from that group's gap of the insulator. In the check's LaLuO₃ on Si, the insulator's conduction edge over the channel's valence edge is 0.12 eV below one group's measured value, and the barrier for holes is 0.21 eV above what follows from that group's gap of the insulator. In the check's LaScO₃ on Si, the insulator's conduction edge over the channel's valence edge is 0.18 eV below one group's measured value, and the barrier for holes is within 0.1 eV of what follows from that group's gap of the insulator. In the check's Ta₂O₅ on Si, the barrier for holes is 0.53 eV above one group's measured value. This design may miss by another amount.", "this_stack": {"electron_barrier_ev": 2.209, "hole_barrier_ev": 2.473, "r2scan_gap_at_one_k_point_ev": 0.206}, "mean_of_all_stacks": {"electron_barrier_ev": 1.59, "hole_barrier_ev": 3.091, "percent_with_a_gap": 90.0}, "partly_crystallised": false, "strongest_bragg_peak_of_the_cations": 0.257, "mean_atom_of_the_channel_faces": {"bonds_to_insulator_anions": 1.875, "bonds_to_insulator_cations": 0.0, "bonds_along_the_face": 0.125, "share_with_under_four_bonds": 0.0}, "largest_force_left_ev_angstrom": 0.274, "quench_ps": 13.8, "structure_from_learned_potential": {"lattice_angstrom": [[10.88, 0.0, 0.0], [0.0, 10.88, 0.0], [0.0, 0.0, 31.663]], "sites_fractional": [["Si", 0.951, 0.9533, 0.4262], ["Si", 0.2706, 0.2745, 0.4292], ["Si", 0.0181, 0.5322, 0.4311], ["Si", 0.2291, 0.7342, 0.4246], ["Si", 0.5152, 0.0213, 0.4302], ["Si", 0.7347, 0.2204, 0.4281], ["Si", 0.4834, 0.4797, 0.4258], ["Si", 0.7857, 0.7906, 0.4311], ["Si", 0.1204, 0.3792, 0.3887], ["Si", 0.3731, 0.1266, 0.3861], ["Si", 0.1152, 0.8731, 0.3844], ["Si", 0.3714, 0.6205, 0.3846], ["Si", 0.6272, 0.3684, 0.3853], ["Si", 0.869, 0.1128, 0.3838], ["Si", 0.6249, 0.8747, 0.3888], ["Si", 0.8724, 0.6321, 0.3873], ["Si", 0.9982, 0.2484, 0.3453], ["Si", 0.2471, 0.9997, 0.3443], ["Si", 0.9968, 0.7471, 0.3418], ["Si", 0.2455, 0.4967, 0.3428], ["Si", 0.4993, 0.2481, 0.3426], ["Si", 0.7427, 0.9945, 0.3419], ["Si", 0.5, 0.7496, 0.3448], ["Si", 0.7505, 0.5006, 0.3445], ["Si", 0.125, 0.125, 0.3007], ["Si", 0.375, 0.375, 0.3007], ["Si", 0.125, 0.625, 0.3007], ["Si", 0.375, 0.875, 0.3007], ["Si", 0.625, 0.125, 0.3007], ["Si", 0.875, 0.375, 0.3007], ["Si", 0.625, 0.625, 0.3007], ["Si", 0.875, 0.875, 0.3007], ["Si", 0.0, 0.0, 0.2577], ["Si", 0.25, 0.25, 0.2577], ["Si", 0.0, 0.5, 0.2577], ["Si", 0.25, 0.75, 0.2577], ["Si", 0.5, 0.0, 0.2577], ["Si", 0.75, 0.25, 0.2577], ["Si", 0.5, 0.5, 0.2577], ["Si", 0.75, 0.75, 0.2577], ["Si", 0.125, 0.375, 0.2147], ["Si", 0.375, 0.125, 0.2147], ["Si", 0.125, 0.875, 0.2147], ["Si", 0.375, 0.625, 0.2147], ["Si", 0.625, 0.375, 0.2147], ["Si", 0.875, 0.125, 0.2147], ["Si", 0.625, 0.875, 0.2147], ["Si", 0.875, 0.625, 0.2147], ["Si", 0.0, 0.25, 0.1718], ["Si", 0.25, 0.0, 0.1718], ["Si", 0.0, 0.75, 0.1718], ["Si", 0.25, 0.5, 0.1718], ["Si", 0.5, 0.25, 0.1718], ["Si", 0.75, 0.0, 0.1718], ["Si", 0.5, 0.75, 0.1718], ["Si", 0.75, 0.5, 0.1718], ["Si", 0.125, 0.125, 0.1288], ["Si", 0.375, 0.375, 0.1288], ["Si", 0.125, 0.625, 0.1288], ["Si", 0.375, 0.875, 0.1288], ["Si", 0.625, 0.125, 0.1288], ["Si", 0.875, 0.375, 0.1288], ["Si", 0.625, 0.625, 0.1288], ["Si", 0.875, 0.875, 0.1288], ["Si", 0.9971, 0.9997, 0.0855], ["Si", 0.2563, 0.2469, 0.0839], ["Si", 0.0068, 0.4936, 0.0842], ["Si", 0.2556, 0.7484, 0.0849], ["Si", 0.5044, 0.9919, 0.084], ["Si", 0.7513, 0.249, 0.0849], ["Si", 0.4976, 0.4981, 0.0853], ["Si", 0.758, 0.7474, 0.0849], ["Si", 0.139, 0.3751, 0.0388], ["Si", 0.3778, 0.114, 0.04], ["Si", 0.1205, 0.8689, 0.0441], ["Si", 0.3838, 0.6265, 0.0395], ["Si", 0.6141, 0.3643, 0.0427], ["Si", 0.8801, 0.1288, 0.0404], ["Si", 0.6395, 0.8721, 0.0398], ["Si", 0.8848, 0.6213, 0.041], ["Si", 0.0294, 0.2307, 0.9974], ["Si", 0.2251, 0.0065, 0.0009], ["Si", 0.0328, 0.7261, 0.9952], ["Si", 0.2462, 0.5215, 0.9948], ["Si", 0.5243, 0.2105, 0.996], ["Si", 0.7466, 0.018, 0.9951], ["Si", 0.5424, 0.7204, 0.9972], ["Si", 0.7364, 0.5009, 0.0063], ["O", 0.1269, 0.634, 0.4422], ["Ta", 0.3319, 0.8746, 0.5185], ["O", 0.2957, 0.5768, 0.679], ["O", 0.8, 0.4153, 0.9705], ["O", 0.3021, 0.0306, 0.5376], ["O", 0.916, 0.809, 0.7681], ["O", 0.4002, 0.3313, 0.7221], ["O", 0.3143, 0.2808, 0.5754], ["O", 0.8144, 0.5983, 0.5451], ["O", 0.6184, 0.1301, 0.4418], ["O", 0.8129, 0.1264, 0.5846], ["O", 0.0672, 0.1532, 0.8352], ["O", 0.5697, 0.1854, 0.7597], ["La", 0.373, 0.8451, 0.9022], ["O", 0.2478, 0.2553, 0.7927], ["Ta", 0.4153, 0.2809, 0.7788], ["O", 0.3019, 0.225, 0.8823], ["O", 0.4506, 0.988, 0.4741], ["Ta", 0.1797, 0.9856, 0.664], ["O", 0.2614, 0.6593, 0.8885], ["O", 0.4633, 0.2371, 0.95], ["O", 0.5948, 0.3573, 0.5401], ["O", 0.8589, 0.81, 0.8658], ["O", 0.5277, 0.7752, 0.9496], ["Ta", 0.1376, 0.52, 0.6964], ["Ta", 0.8895, 0.7197, 0.8168], ["La", 0.4291, 0.1864, 0.5204], ["O", 0.6498, 0.8497, 0.8021], ["O", 0.118, 0.1092, 0.983], ["O", 0.0808, 0.7455, 0.8302], ["O", 0.5994, 0.9247, 0.7098], ["La", 0.3869, 0.4687, 0.8861], ["La", 0.7109, 0.4347, 0.8394], ["O", 0.4559, 0.4425, 0.6306], ["La", 0.039, 0.9813, 0.9214], ["O", 0.3132, 0.4745, 0.9529], ["O", 0.0009, 0.9443, 0.639], ["Ta", 0.9053, 0.4184, 0.9209], ["O", 0.4332, 0.1421, 0.8244], ["La", 0.0207, 0.6503, 0.5413], ["O", 0.7393, 0.924, 0.6124], ["Ta", 0.2305, 0.1072, 0.8349], ["O", 0.5055, 0.0172, 0.6354], ["La", 0.7593, 0.7513, 0.9274], ["O", 0.1668, 0.3933, 0.6475], ["O", 0.796, 0.1225, 0.7077], ["O", 0.2134, 0.7808, 0.5459], ["Ta", 0.1794, 0.3798, 0.589], ["O", 0.4754, 0.4109, 0.8069], ["Ta", 0.1171, 0.6012, 0.8638], ["O", 0.7972, 0.5472, 0.9013], ["Ta", 0.4672, 0.1778, 0.8921], ["O", 0.3324, 0.0393, 0.6931], ["O", 0.041, 0.347, 0.5578], ["Ta", 0.9185, 0.9811, 0.588], ["O", 0.5553, 0.5426, 0.4633], ["O", 0.7408, 0.629, 0.8078], ["O", 0.5528, 0.6028, 0.8648], ["O", 0.1402, 0.626, 0.9841], ["La", 0.383, 0.2201, 0.6536], ["O", 0.8091, 0.9631, 0.9524], ["O", 0.5867, 0.2411, 0.6151], ["O", 0.2045, 0.9784, 0.8761], ["Ta", 0.457, 0.8874, 0.6796], ["La", 0.4894, 0.9689, 0.7784], ["O", 0.6377, 0.1176, 0.9834], ["La", 0.6868, 0.7668, 0.5532], ["O", 0.6628, 0.3757, 0.7036], ["O", 0.5837, 0.0531, 0.549], ["O", 0.5125, 0.6326, 0.7661], ["O", 0.7466, 0.466, 0.6213], ["La", 0.0396, 0.3463, 0.8009], ["O", 0.3842, 0.3714, 0.441], ["O", 0.9938, 0.0127, 0.4695], ["Ta", 0.8712, 0.5627, 0.648], ["O", 0.9015, 0.8389, 0.5546], ["La", 0.0154, 0.1957, 0.5049], ["O", 0.9898, 0.2779, 0.9504], ["O", 0.8076, 0.7042, 0.6705], ["O", 0.5076, 0.0145, 0.8941], ["O", 0.1881, 0.1324, 0.636], ["O", 0.2594, 0.9974, 0.7907], ["La", 0.8497, 0.9027, 0.7015], ["O", 0.9568, 0.4701, 0.6867], ["O", 0.5635, 0.5872, 0.5739], ["O", 0.085, 0.954, 0.7137], ["La", 0.7361, 0.48, 0.4951], ["O", 0.9609, 0.4974, 0.4761], ["La", 0.1707, 0.815, 0.7606], ["O", 0.7453, 0.7459, 0.4772], ["O", 0.2169, 0.5333, 0.5678], ["O", 0.2801, 0.8596, 0.6409], ["O", 0.9969, 0.6047, 0.6124], ["O", 0.9862, 0.7843, 0.9501], ["Ta", 0.5933, 0.4273, 0.5949], ["O", 0.8783, 0.3298, 0.8727], ["O", 0.1988, 0.4735, 0.8392], ["O", 0.8078, 0.2739, 0.4682], ["Ta", 0.6444, 0.077, 0.6012], ["O", 0.3734, 0.8314, 0.7291], ["O", 0.6498, 0.6119, 0.9842], ["Ta", 0.5623, 0.7057, 0.8148], ["O", 0.4627, 0.8059, 0.5472], ["O", 0.1491, 0.4391, 0.7461], ["La", 0.3559, 0.6731, 0.603], ["O", 0.2936, 0.8043, 0.4627], ["O", 0.2225, 0.2231, 0.4738], ["La", 0.4918, 0.5389, 0.7021], ["O", 0.2441, 0.9333, 0.9567], ["O", 0.8168, 0.3183, 0.7789], ["O", 0.9618, 0.5528, 0.8258], ["O", 0.4996, 0.7348, 0.655], ["O", 0.0356, 0.0584, 0.5565], ["O", 0.0877, 0.6769, 0.711], ["Ta", 0.7187, 0.2494, 0.736], ["O", 0.4221, 0.8043, 0.8277], ["O", 0.0436, 0.5201, 0.911], ["O", 0.5701, 0.3071, 0.8767]]}, "structure_after_r2scan": {"lattice_angstrom": [[10.88, 0.0, 0.0], [0.0, 10.88, 0.0], [0.0, 0.0, 31.663]], "sites_fractional": [["Si", 0.9474, 0.9595, 0.4299], ["Si", 0.2702, 0.2756, 0.4332], ["Si", 0.0254, 0.5262, 0.4342], ["Si", 0.2281, 0.7356, 0.4286], ["Si", 0.5157, 0.0247, 0.4324], ["Si", 0.7326, 0.2231, 0.4305], ["Si", 0.4825, 0.4799, 0.4293], ["Si", 0.7879, 0.7933, 0.4324], ["Si", 0.1245, 0.3788, 0.3893], ["Si", 0.372, 0.1282, 0.3882], ["Si", 0.1143, 0.8778, 0.3874], ["Si", 0.3719, 0.6235, 0.3866], ["Si", 0.6262, 0.3705, 0.3859], ["Si", 0.8692, 0.1169, 0.3846], ["Si", 0.6252, 0.8762, 0.3903], ["Si", 0.8757, 0.631, 0.3899], ["Si", 0.9994, 0.2496, 0.346], ["Si", 0.2476, 1.0, 0.3458], ["Si", 0.9989, 0.7486, 0.3439], ["Si", 0.2483, 0.4988, 0.3441], ["Si", 0.4985, 0.2478, 0.344], ["Si", 0.7436, 0.9958, 0.3431], ["Si", 0.5008, 0.7507, 0.3459], ["Si", 0.7522, 0.5017, 0.3459], ["Si", 0.125, 0.125, 0.3007], ["Si", 0.375, 0.375, 0.3007], ["Si", 0.125, 0.625, 0.3007], ["Si", 0.375, 0.875, 0.3007], ["Si", 0.625, 0.125, 0.3007], ["Si", 0.875, 0.375, 0.3007], ["Si", 0.625, 0.625, 0.3007], ["Si", 0.875, 0.875, 0.3007], ["Si", 0.0, 0.0, 0.2577], ["Si", 0.25, 0.25, 0.2577], ["Si", 0.0, 0.5, 0.2577], ["Si", 0.25, 0.75, 0.2577], ["Si", 0.5, 0.0, 0.2577], ["Si", 0.75, 0.25, 0.2577], ["Si", 0.5, 0.5, 0.2577], ["Si", 0.75, 0.75, 0.2577], ["Si", 0.125, 0.375, 0.2147], ["Si", 0.375, 0.125, 0.2147], ["Si", 0.125, 0.875, 0.2147], ["Si", 0.375, 0.625, 0.2147], ["Si", 0.625, 0.375, 0.2147], ["Si", 0.875, 0.125, 0.2147], ["Si", 0.625, 0.875, 0.2147], ["Si", 0.875, 0.625, 0.2147], ["Si", 0.0, 0.25, 0.1718], ["Si", 0.25, 0.0, 0.1718], ["Si", 0.0, 0.75, 0.1718], ["Si", 0.25, 0.5, 0.1718], ["Si", 0.5, 0.25, 0.1718], ["Si", 0.75, 0.0, 0.1718], ["Si", 0.5, 0.75, 0.1718], ["Si", 0.75, 0.5, 0.1718], ["Si", 0.125, 0.125, 0.1288], ["Si", 0.375, 0.375, 0.1288], ["Si", 0.125, 0.625, 0.1288], ["Si", 0.375, 0.875, 0.1288], ["Si", 0.625, 0.125, 0.1288], ["Si", 0.875, 0.375, 0.1288], ["Si", 0.625, 0.625, 0.1288], ["Si", 0.875, 0.875, 0.1288], ["Si", 0.9956, 0.0014, 0.086], ["Si", 0.2554, 0.2466, 0.0845], ["Si", 0.0048, 0.4942, 0.085], ["Si", 0.253, 0.7505, 0.0857], ["Si", 0.5011, 0.9952, 0.0846], ["Si", 0.7485, 0.2516, 0.0849], ["Si", 0.4959, 0.5, 0.0859], ["Si", 0.7551, 0.7491, 0.086], ["Si", 0.1372, 0.3747, 0.0404], ["Si", 0.3722, 0.1136, 0.0396], ["Si", 0.1166, 0.869, 0.045], ["Si", 0.3809, 0.6301, 0.0411], ["Si", 0.6096, 0.3674, 0.0426], ["Si", 0.8758, 0.129, 0.0411], ["Si", 0.6349, 0.8744, 0.042], ["Si", 0.879, 0.622, 0.0431], ["Si", 0.0259, 0.2318, 0.9995], ["Si", 0.2166, 0.0054, 0.0003], ["Si", 0.0247, 0.7237, 0.9982], ["Si", 0.2436, 0.5228, 0.9977], ["Si", 0.5191, 0.2125, 0.9966], ["Si", 0.7404, 0.0162, 0.9971], ["Si", 0.5339, 0.7302, 0.9987], ["Si", 0.7277, 0.5107, 0.0072], ["O", 0.1289, 0.6326, 0.4457], ["Ta", 0.344, 0.8809, 0.5214], ["O", 0.3104, 0.6147, 0.6749], ["O", 0.7914, 0.4247, 0.972], ["O", 0.3209, 0.0339, 0.5443], ["O", 0.9086, 0.8425, 0.7717], ["O", 0.4278, 0.3825, 0.7239], ["O", 0.3498, 0.2979, 0.583], ["O", 0.8333, 0.604, 0.5458], ["O", 0.6183, 0.1325, 0.4451], ["O", 0.8395, 0.1316, 0.5754], ["O", 0.0685, 0.2023, 0.8269], ["O", 0.5834, 0.2277, 0.7574], ["La", 0.3623, 0.8698, 0.8992], ["O", 0.2643, 0.2881, 0.7904], ["Ta", 0.4302, 0.3245, 0.7802], ["O", 0.3079, 0.2543, 0.8814], ["O", 0.4524, 0.9896, 0.4765], ["Ta", 0.2011, 0.0295, 0.6663], ["O", 0.2527, 0.6773, 0.8937], ["O", 0.4621, 0.2417, 0.9504], ["O", 0.6209, 0.3753, 0.5433], ["O", 0.8828, 0.8486, 0.8712], ["O", 0.5077, 0.7891, 0.9525], ["Ta", 0.1547, 0.5647, 0.696], ["Ta", 0.9039, 0.7547, 0.8208], ["La", 0.4341, 0.1947, 0.5247], ["O", 0.6361, 0.8892, 0.8122], ["O", 0.1104, 0.1096, 0.9852], ["O", 0.0888, 0.7663, 0.8332], ["O", 0.6136, 0.9513, 0.7133], ["La", 0.39, 0.4984, 0.8893], ["La", 0.7189, 0.459, 0.8397], ["O", 0.4896, 0.4638, 0.6342], ["La", 0.016, 0.965, 0.9193], ["O", 0.3134, 0.4801, 0.9558], ["O", 0.0329, 0.9835, 0.6425], ["Ta", 0.9, 0.4246, 0.9232], ["O", 0.4574, 0.1853, 0.8242], ["La", 0.0368, 0.6444, 0.5578], ["O", 0.7732, 0.9619, 0.6251], ["Ta", 0.2238, 0.1472, 0.8359], ["O", 0.5359, 0.0474, 0.6382], ["La", 0.7264, 0.7552, 0.9171], ["O", 0.1666, 0.4177, 0.6563], ["O", 0.808, 0.1544, 0.7088], ["O", 0.2331, 0.7818, 0.5526], ["Ta", 0.1952, 0.3654, 0.6009], ["O", 0.4816, 0.4498, 0.8136], ["Ta", 0.1151, 0.6119, 0.8657], ["O", 0.7933, 0.5587, 0.9043], ["Ta", 0.4732, 0.2033, 0.8897], ["O", 0.3637, 0.0761, 0.6963], ["O", 0.0597, 0.3361, 0.568], ["Ta", 0.9482, 0.9951, 0.5905], ["O", 0.5555, 0.5422, 0.4667], ["O", 0.7465, 0.677, 0.827], ["O", 0.5458, 0.6632, 0.8736], ["O", 0.133, 0.6232, 0.9892], ["La", 0.4297, 0.25, 0.659], ["O", 0.7975, 0.9595, 0.9541], ["O", 0.6318, 0.265, 0.6206], ["O", 0.1876, 0.0207, 0.8771], ["Ta", 0.4695, 0.9172, 0.6794], ["La", 0.4924, 0.0079, 0.7786], ["O", 0.6327, 0.1179, 0.987], ["La", 0.7067, 0.777, 0.5535], ["O", 0.6959, 0.4233, 0.7038], ["O", 0.5985, 0.0745, 0.5531], ["O", 0.5625, 0.6484, 0.7685], ["O", 0.7756, 0.4804, 0.6245], ["La", 0.0559, 0.3891, 0.7875], ["O", 0.3849, 0.3717, 0.4453], ["O", 0.9771, 0.0223, 0.474], ["Ta", 0.872, 0.5655, 0.6659], ["O", 0.9221, 0.8397, 0.5657], ["La", 0.0059, 0.2089, 0.5102], ["O", 0.985, 0.2891, 0.9544], ["O", 0.7922, 0.7032, 0.6852], ["O", 0.5008, 0.0352, 0.8917], ["O", 0.2142, 0.1853, 0.64], ["O", 0.272, 0.0303, 0.7957], ["La", 0.8287, 0.9239, 0.7016], ["O", 0.9708, 0.4884, 0.7066], ["O", 0.5888, 0.6098, 0.5775], ["O", 0.1283, 0.0007, 0.7182], ["La", 0.7482, 0.4914, 0.4938], ["O", 0.975, 0.4755, 0.4784], ["La", 0.1913, 0.8447, 0.763], ["O", 0.7485, 0.75, 0.4793], ["O", 0.2212, 0.528, 0.5812], ["O", 0.3026, 0.9014, 0.6445], ["O", 0.9984, 0.6208, 0.6317], ["O", 0.9767, 0.7785, 0.9535], ["Ta", 0.6242, 0.4485, 0.5969], ["O", 0.858, 0.3363, 0.8772], ["O", 0.2041, 0.4909, 0.8411], ["O", 0.8036, 0.2785, 0.4705], ["Ta", 0.6739, 0.1027, 0.6031], ["O", 0.3924, 0.8562, 0.7298], ["O", 0.6423, 0.6237, 0.9854], ["Ta", 0.5589, 0.7383, 0.8175], ["O", 0.4801, 0.8151, 0.5473], ["O", 0.1924, 0.5019, 0.7476], ["La", 0.375, 0.6815, 0.6033], ["O", 0.29, 0.8055, 0.4673], ["O", 0.2196, 0.2269, 0.4777], ["La", 0.5178, 0.5826, 0.7022], ["O", 0.2365, 0.9313, 0.9566], ["O", 0.825, 0.3477, 0.7811], ["O", 0.9649, 0.5766, 0.8252], ["O", 0.517, 0.7667, 0.6544], ["O", 0.0662, 0.0605, 0.557], ["O", 0.0991, 0.7202, 0.7114], ["Ta", 0.7353, 0.2862, 0.7353], ["O", 0.4019, 0.814, 0.8208], ["O", 0.0399, 0.524, 0.911], ["O", 0.5735, 0.3425, 0.8826]]}, "definitions": "The barrier for holes is the channel's valence edge less the insulator's, and that for electrons is the insulator's conduction edge less the channel's. By our own rule, the glass's valence edge passes over one filled level for every 20 anions, which in oxides usually puts it 0.2 to 0.7 eV under the highest, and with nitrogen can put it further. Its conduction edge passes over up to as many empty levels that are spread over fewer than ten atoms.", "run_times": ["r²SCAN and HSE06 on the channel's crystal in our DFT code (8 atoms): 26 s on 16 vCPUs (Intel Xeon).", "melt, quench and vibrations of the glass with PET-MAD, 6 runs (96 atoms): 707 to 2,110 s each on 4 vCPUs (AMD EPYC, Intel Xeon).", "r²SCAN relaxation of the glass in our DFT code, 6 runs (96 atoms): 249 to 568 s each on 16 vCPUs (AMD EPYC).", "levels of the glass in our DFT code, once with HSE06 and twice with dielectric-dependent PBE0, 6 runs (96 atoms): 239 to 573 s each on 16 vCPUs (AMD EPYC, Intel Xeon).", "melt and quench of the insulator on the channel with PET-MAD, 10 runs (206 atoms): 487 to 2,419 s each on 16 vCPUs (AMD EPYC, Intel Xeon).", "r²SCAN relaxation of the stack in our DFT code, 10 runs (206 atoms): 146 to 783 s each on 16 vCPUs (AMD EPYC, Intel Xeon)."]}